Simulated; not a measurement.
{"formula": "TlBiCdBr6", "space_group": "P-31c", "property": "relaxed structure and formation energy", "method": {"name": "r²SCAN+rVV10", "program": "dft"}, "notes": ["A learned potential took the relaxation's first steps, and DFT finished it. No distortion of lower symmetry was looked for, except any that an order of spins or orbitals brings, so the crystal may be unstable against one.", "The values with spin–orbit coupling rest on a further run, with no atom moved. All the others leave it out. In our tests on four compounds of Pb, formation energies lay 0.12 eV per atom below measured enthalpies on average without the coupling, and 0.03 below with it.", "The hull is built from a list of measured and predicted phases of these elements, in the same method. Most of those were relaxed by a learned potential and then loosely by DFT, which in a few left the potential's cell as it was.", "Without spin–orbit coupling, which lowers free atoms of Tl, Pb, Bi and Po, the cohesive energy is too high.", "Our list of phases has no other structure of this formula, so none was compared.", "Without spin–orbit coupling, the gap in r²SCAN+rVV10 of a compound of Pb, Bi or Po can be far wider than the real one, as it is in PbTe and Bi₂Te₃.", "With spin–orbit coupling a gap in r²SCAN+rVV10 is usually too narrow, so it needn't be nearer the real one than the gap without."], "structure": {"cell": {"a": 7.262, "c": 13.895}, "sites": [["Tl", "2b", 0, 0, 0], ["Bi", "2c", "1/3", "2/3", 0.25], ["Cd", "2d", "2/3", "1/3", 0.25], ["Br", "12i", 0.0097, 0.3753, 0.6318]], "relaxed_in": "r²SCAN+rVV10", "before_relaxation": {"source": "a calculated one from the Alexandria database", "space_group": "P-31c", "cell": {"a": 7.373, "c": 14.593}, "sites": [["Tl", "2b", 0, 0, 0], ["Bi", "2c", "1/3", "2/3", 0.25], ["Cd", "2d", "2/3", "1/3", 0.25], ["Br", "12i", 0.0077, 0.3717, 0.6373]]}}, "values": {"formation_energy_eV_per_atom": -0.908, "energy_above_hull_meV_per_atom": 33, "cohesive_energy_eV_per_atom": 2.59, "band_gap_eV": 3.23, "gap_is_direct": false, "least_direct_gap_eV": 3.27, "density_g_per_cm3": 5.26, "volume_Å3_per_atom": 35.26, "magnetic_order": "none", "formation_energy_with_spin_orbit_eV_per_atom": -0.845, "band_gap_with_spin_orbit_eV": 2.22, "least_direct_gap_with_spin_orbit_eV": 2.22, "dimensions_of_bonding": 3, "is_polar": false, "nearest_neighbours_Å": {"Cd–Br": 2.78, "Bi–Br": 2.87, "Tl–Br": 3.26}, "neighbours": {"Tl": "6 Br at 3.26 Å [TlBr₆ octahedron]", "Bi": "6 Br at 2.87 Å [BiBr₆ octahedron, angles 83 to 97°]", "Cd": "6 Br at 2.78 Å [CdBr₆ octahedron, angles 86 to 98°]", "Br": "1 Cd at 2.78 Å, 1 Bi at 2.87 Å (Cd–Br–Bi 96°) and 1 Tl at 3.26 Å"}, "lowest_mixture_of_other_formulas": [{"formula": "Tl2BiBr5", "space_group": "Pnma", "share_of_atoms": 0.444, "formation_energy_eV_per_atom": -0.925, "structure_is_by_analogy": true}, {"formula": "CdBr2", "space_group": "P6_3mc", "share_of_atoms": 0.333, "formation_energy_eV_per_atom": -1.048, "structure_is_from": "the Materials Project"}, {"formula": "BiBr3", "space_group": "C2/m", "share_of_atoms": 0.222, "formation_energy_eV_per_atom": -0.814, "structure_is_from": "the Materials Project"}], "energy_above_that_mixture_meV_per_atom": 33}, "notes_on_the_results": {"notes": ["Through its 6 Br, Tl shares corners with 6 Bi and 6 Cd. Through its 6 Br, Bi shares edges with 3 Cd, and corners with 6 Tl. Through its 6 Br, Cd shares edges with 3 Bi, and corners with 6 Tl.", "The formation energy is relative to hcp Tl, rhombohedral Bi, hcp Cd and solid Br₂.", "No moments survive from a start with parallel spins.", "The band gap is indirect, from Γ to a point near k = (0.48, −0.24, 0.25). The least direct gap lies at Γ. Here k is in the reciprocal axes of the conventional cell."], "on_the_method": {"known_error": "On compounds with a large volume per atom in our tests, it missed measured formation enthalpies by 0.06 eV per atom and volumes by 1.7% on average. Its competing phases and elements may have used any of our builds. Put on one zero, their energies agreed within 0.13 meV per atom in nine of ten, but about one magnetic run in fifty ended in another state."}}, "run_times": {"relaxation_and_ground_state": ["The learned potential PET-MAD, first guess at the structure, which DFT may not use (18 atoms): 13 s on 4 vCPUs (AMD EPYC).", "r²SCAN+rVV10 single point (18 atoms, 32 k-points, spin-polarised): 12 s on 16 vCPUs (Intel Xeon).", "r²SCAN+rVV10 single point (18 atoms, 12 k-points): 19 s on 4 vCPUs (Intel Xeon).", "r²SCAN+rVV10 relaxation, 2 runs (18 atoms): 12 s (75 k-points, 2 steps) and 18 s (32 k-points, 7 steps) on 16 vCPUs (Intel Xeon).", "r²SCAN+rVV10 single point with band energies, 3 runs (18 atoms, 32 k-points): from 7 s (bands at 29 k-points) to 16 s (bands at 33 k-points) on 16 vCPUs, summing to 36 s.", "r²SCAN+rVV10+SOC single point with band energies, 2 runs (18 atoms, 12 k-points): 11 s (bands at 10 k-points) and 20 s (with a search for the band edges over many further k-points) on 16 vCPUs.", "Together these used 31 vCPU-minutes."]}}